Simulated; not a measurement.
{"step": "CCHCH2CCCH2CH2CHO* + O* → CCHCH2CCCH2CH2CO* + OH*", "face": "Ir(211)", "about": "Part of a network of reactions for the thermal atomic layer deposition of Ir on itself. The slab was cut from the crystal at rev-vdW-DF2's lattice (a = 3.859 Å), and is 8.5 Å thick, with its lowest 50% of atoms held. It has (111) terraces three atoms wide, between (100) steps. In rev-vdW-DF2's tests of this slab with Cl, CO and an adatom, a finer k-mesh than the energies' moved an energy of adsorption by up to 0.008 eV (0.4%), a wider cell (where the site was the same) by 0.009 eV (0.5%), and more held layers by 0.02 eV (1.2%), where the percentages are of those energies' mean size.", "method": "Plane-wave PAW DFT in our DFT code. rev-vdW-DF2 made the structures and vibrations, from starts that learned potentials proposed, and r²SCAN+rVV10, optB88-vdW and RPBE are single points on those structures. optB88-vdW is close kin to rev-vdW-DF2, so their agreement shows little, and RPBE has no dispersion, so it binds large fragments too weakly. A star marks what is adsorbed. Each fragment is alone in its cell on a clean face, where a film that grows is crowded and rough. Energies are electronic, with no zero-point energy unless they say so. The slab is Ir120, with its lowest 60 atoms held, in a cell of 1.82 nm² by 25 Å, with a dipole correction. Its k-mesh is 2×2 shifted for structures and 2×2 shifted for energies, which are extrapolated from a Gaussian smearing of 0.2 eV. Each energy had a search for lower electronic states. rev-vdW-DF2's also tested for a magnet, and the other methods have spin only where it found one. Wavenumbers are with the slab held still, so by the reduced mass the stretch of a bond to one of its atoms is too low, by up to about half where that atom is much the lighter. Reactants and products are each at their lowest found, and apart, from runs that aren't among those timed here. Atoms count as bonded within 1.22 times the sum of their covalent radii plus 0.1 Å, and hollows of different stacking aren't told apart.", "search": "The learned potential PET-MAD began 18 scans and 40 guesses with the bonds half made, and refined the lowest, which it also tried at 24 other places. Another learned potential climbed from 32 copies of the lowest tops. DFT tried 2 of the lowest paths, and a lower one may exist. Moves between sites and conformers are taken to be faster than the step. One calculator jumped between all these structures, which is the likely cause of any warning on its trajectory's energy.", "known_errors": ["Against 15 barriers of small molecules on Ru, Rh, Ir and NiAl, derived from measurements (three are those of functionals that match molecular beams, one of them RPBE), the mean absolute error was 0.41 eV (46% of the mean size) in rev-vdW-DF2, 0.50 (55%) in r²SCAN+rVV10, 0.35 (39%) in optB88-vdW and 0.16 (18%) in RPBE. On average rev-vdW-DF2 put the 7 from the gas 0.56 eV (77%) too low, the 5 splittings on the surface 0.29 eV (31%) too low and the 3 recombinations 0.28 eV (22%) too high. In rev-vdW-DF2, 29 differences between them of over 0.2 eV (0.87 on average) were 58% off, and 86% had the right sign. So rev-vdW-DF2 missed our pass mark (0.2 eV and 25%, with differences under 50% off and 85% right in sign). RPBE met it. Trends between faces are barely tested. No measured case had a halogen, a precursor or a large ligand, or was on Mo or a silicide.", "A random 162 steps were searched again on PET-MAD alone, about three times as hard and from another seed. In rev-vdW-DF2 its top was over 0.1 eV lower (about 14% of a typical barrier) in 24, and that much higher in 11. Only 10 of the lower ones were converged saddles that lead to the products, and those were at most 0.5 eV lower.", "As a test of the program alone, VASP made r²SCAN+rVV10 single points on the same structures for 1099 steps of smaller fragments without spin. Its barriers differed from our DFT code's by a mean 0.004 eV (0.6% of their mean size), and by at most 0.03."], "outcome": "The top is a saddle that was converged on DFT's forces, with a negative curvature along its mode. DFT relaxations from its two sides gave the structures before and after it. Those could stop at 0.05 eV/Å, so either may be a shelf and no true minimum.", "top_above_the_reactants_eV": {"rev-vdW-DF2": 1.75, "r²SCAN+rVV10": 1.88, "optB88-vdW": 1.78, "RPBE": 1.58, "range": "0.30 eV, 17% of their mean size (0.13 eV without RPBE)"}, "reaction_energy_eV": {"rev-vdW-DF2": -0.22, "r²SCAN+rVV10": -0.31, "optB88-vdW": -0.21, "RPBE": -0.53, "range": "0.32 eV, 101% of their mean size (0.10 eV without RPBE)", "signs": "agree"}, "rates": {"about": "By transition-state theory, at kT/h over the highest in free energy of the top and the two sides, with no tunnelling, diffusion or count of equivalent paths. Where two fragments meet, a constant is per site, and is to be multiplied by both coverages. The adsorbate's atoms vibrate harmonically on a rigid slab, with imaginary modes and those under 50 cm⁻¹ raised to that, which understates the entropy of what is loosely bound.", "°C": [200, 300, 400], "forward": {"rev-vdW-DF2_zero_point_change_to_the_top_eV": -0.15, "rev-vdW-DF2_prefactor_over_the_top_at_300_°C_per_s": "1.4e+13", "log10_rate_constant_per_s": {"rev-vdW-DF2": [-3.9, -0.9, 1.2], "r²SCAN+rVV10": [-5.3, -2.0, 0.3], "optB88-vdW": [-4.3, -1.2, 1.0], "RPBE": [-2.1, 0.6, 2.5], "range": [3.2, 2.6, 2.2], "range_without_RPBE": [1.4, 1.1, 0.9]}}, "backward": {"rev-vdW-DF2_zero_point_change_to_the_top_eV": -0.15, "rev-vdW-DF2_prefactor_over_the_top_at_300_°C_per_s": "1.7e+12", "log10_rate_constant_per_s": {"rev-vdW-DF2": [-7.1, -3.7, -1.3], "r²SCAN+rVV10": [-9.4, -5.6, -3.0], "optB88-vdW": [-7.3, -3.9, -1.5], "RPBE": [-8.6, -5.0, -2.4], "range": [2.3, 1.9, 1.7], "range_without_RPBE": [2.3, 1.9, 1.7]}}}, "in_rev-vdW-DF2": {"apart": {"CCHCH2CCCH2CH2CHO*": "C to 3 Ir; C to 1 Ir (×2); C to 2 Ir (×2); O to 1 Ir", "O*": "O to 2 Ir", "CCHCH2CCCH2CH2CO*": "C to 3 Ir; C to 1 Ir (×2); C to 2 Ir (×2); O to 1 Ir", "OH*": "O to 2 Ir"}, "along_the_path": {"before": {"eV_against_the_top_on_the_structures_mesh": -0.76, "parting_C15–H16_Å": 1.11, "forming_H16–O18_Å": 2.28, "bonded": "C to 3 Ir; C to 1 Ir (×2); C to 2 Ir (×2); O to 1 Ir; O to 3 Ir"}, "top": {"eV_against_the_top_on_the_structures_mesh": 0.0, "parting_C15–H16_Å": 1.37, "forming_H16–O18_Å": 1.28, "bonded": "C to 3 Ir; C to 1 Ir (×2); C to 2 Ir (×2); O to 1 Ir; O to 2 Ir"}, "after": {"eV_against_the_top_on_the_structures_mesh": -0.95, "parting_C15–H16_Å": 2.51, "forming_H16–O18_Å": 0.98, "bonded": "C to 3 Ir; C to 1 Ir (×2); C to 2 Ir (×2); O to 1 Ir; O to 2 Ir"}}, "at_the_top": {"bonds_to_the_slab_Å": {"C1–Ir(s)": [1.93, 2.02, 2.16], "C2–Ir(s)": [2.25], "C7–Ir(s)": [2.05, 2.22], "C8–Ir(s)": [2.01, 2.22], "C15–Ir(s)": [2.08], "O17–Ir(s)": [2.0], "O18–Ir(s)": [2.07, 2.11]}, "own_bonds_Å": {"C1–C2": 1.43, "C2–C4": 1.51, "C4–C7": 1.51, "C7–C8": 1.4, "C8–C9": 1.51, "C9–C12": 1.53, "C12–C15": 1.53, "C15–H16": 1.37, "C15–O17": 1.33}, "bader_charge_e": -1.48, "bader_charges_e": {"C1": -0.39, "C2": -0.06, "C4": 0.06, "C7": -0.19, "C8": -0.21, "C9": 0.06, "C12": 0.05, "C15": 0.4, "O17": -0.96, "O18": -0.83}, "work_function_eV": {"clean": 5.53, "with_it": 4.88}, "d_band_centre_of_the_bonded_atoms_when_clean_eV": -2.09, "largest_move_of_a_slab_atom_Å": 0.21, "wavenumbers_cm-1": "1393i 114 119 147 180 230 258 288 294 308 327 375 381 397 423 468 474 529 565 583 607 650 713 776 837 890 926 941 946 986 996 1042 1066 1127 1133 1153 1165 1183 1206 1231 1268 1279 1332 1394 1406 1410 1418 2894 2932 2939 2967 2971 2984 3042", "structure_Å": "C1 0.00 0.00 1.05; C2 -1.26 -0.44 1.57; H3 -1.96 0.29 1.98; C4 -1.23 -1.84 2.12; H5 -0.94 -1.82 3.19; H6 -2.22 -2.33 2.04; C7 -0.21 -2.59 1.30; C8 1.09 -2.97 1.66; C9 1.83 -2.94 2.98; H10 1.15 -2.74 3.83; H11 2.56 -2.11 2.95; C12 2.55 -4.28 3.14; H13 3.43 -4.21 3.81; H14 1.87 -5.03 3.57; C15 2.96 -4.80 1.77; H16 4.05 -4.19 1.21; O17 3.20 -6.11 1.75; O18 5.00 -3.66 0.55; Ir(s) -1.25 -0.39 -0.68; Ir(s) 0.74 1.49 0.06; Ir(s) 1.23 -1.34 0.16; Ir(s) -0.66 -3.13 -0.64; Ir(s) 1.86 -4.07 0.17; Ir(s) 2.35 -6.71 0.04; Ir(s) 4.04 -3.51 -1.32; Ir(s) 6.50 -4.43 -0.65"}}, "notes": ["Whatever has over nine atoms other than H is in a wider cell than the rest. Each energy is taken against its own cell's clean slab."], "run_times": ["a search for a fragment's poses with the learned potential PET-MAD (137 atoms): 1,071 s on 16 vCPUs (AMD EPYC).", "a search for a step's saddles with the learned potential PET-MAD (138 atoms): 1,123 s on 16 vCPUs (AMD EPYC).", "rev-vdW-DF2 search for a saddle and its ends in our DFT code, with the learned potential PET-MAD choosing the steps (138 atoms): 1,876 s on 16 vCPUs (AMD EPYC).", "rev-vdW-DF2 relaxation of a slab in our DFT code (120 atoms): 117 s on 16 vCPUs (AMD EPYC).", "rev-vdW-DF2 single point on a slab in our DFT code, with a search for lower electronic states, 3 runs (120 to 138 atoms): 74 to 873 s each on 16 vCPUs (AMD EPYC, Intel Xeon).", "r²SCAN+rVV10 single point on a slab in our DFT code, with a search for lower electronic states, 2 runs (120 to 138 atoms): 294 to 409 s each on 16 vCPUs (AMD EPYC, Intel Xeon).", "optB88-vdW single point on a slab in our DFT code, with a search for lower electronic states, 2 runs (120 to 138 atoms): 106 to 152 s each on 16 vCPUs (AMD EPYC).", "RPBE single point on a slab in our DFT code, with a search for lower electronic states, 2 runs (120 to 138 atoms): 72 to 81 s each on 16 vCPUs (AMD EPYC).", "searches for saddles and their ends with a learned potential, and not DFT (138 atoms): 31 s on one shared H100.", "rev-vdW-DF2 force constants of an adsorbate by finite differences in our DFT code, 3 runs (138 atoms): 1,469 to 4,094 s each on 16 vCPUs (AMD EPYC, Intel Xeon)."]}